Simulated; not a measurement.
{"formula": "Cr2Ni5Ir2", "space_group": "P-1", "property": "Bader charges", "method": {"name": "r²SCAN, with Bader's analysis of the density", "program": "our DFT code", "known_error": "In our tests on over 100 crystals, our DFT code's and VASP's mean charges of an element differed by 0.01 e in the median, and by about 0.3 e at most, in perchlorates, where our DFT code's match a calculation with all the electrons."}, "notes": ["Sites are numbered by element in the order of the structure's list, and are given only where an element's atoms differ by 0.05 e or more.", "A Bader charge is not an oxidation state: in a salt it's usually smaller, and in an alloy it also counts how the atoms share the space.", "Our own script averages the atoms' charges, and gives any maximum of the density on a bond between two like atoms of a non-metal or metalloid to those atoms.", "Electrons between the atoms, as in an electride, count as an atom's unless the density has a maximum there.", "The values leave out spin–orbit coupling.", "The remaining notes are on the crystal's structure and ground state.", "r²SCAN puts the magnetic metals Cr, Fe and Co too low in energy beside many of their compounds, so one that has been made can seem unstable, most of all where that element is among its competing phases.", "r²SCAN can give a metal moments that are too large, or that the real one lacks, and can choose the wrong order."], "structure": {"cell": {"a": 4.419, "b": 4.447, "c": 5.726, "alpha": 82.79, "beta": 75.22, "gamma": 80.52}, "sites": [["Cr", "2i", 0.4412, 0.887, 0.2265], ["Ni", "1a", 0, 0, 0], ["Ni", "2i", 0.1071, 0.2265, 0.5522], ["Ni", "2i", 0.214, 0.4443, 0.1113], ["Ir", "2i", 0.3282, 0.672, 0.678]], "relaxed_in": "r²SCAN", "starting_structure": "a calculated one from the Alexandria database"}, "values": {"mean_charges_e": {"Cr": 0.88, "Ni": -0.06, "Ir": -0.73}, "charges_of_unlike_sites_e": {"Ni1": -0.17, "Ni2": -0.02, "Ni3": -0.05}, "mean_basin_volumes_Å3": {"Cr": 9.7, "Ni": 10.9, "Ir": 16.6}}, "ground_state": {"method": "r²SCAN", "program": "our DFT code", "energy_above_hull_meV_per_atom": 93, "magnetic_order": "antiferromagnetic"}, "run_times": {"this_property": ["Our DFT code, r²SCAN single point with Bader charges (18 atoms, 480 k-points, spin-polarised): 3.1 min on 16 vCPUs (AMD EPYC)."]}}